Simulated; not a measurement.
{"formula": "PbS2", "space_group": "I4/mcm", "property": "orbital make-up of the electronic states", "method": {"name": "r²SCAN, with Löwdin's projections of the states", "program": "our DFT code", "known_error": "In our tests on 61 crystals, our DFT code and VASP agreed within 0.05 eV on a centre and 1 point on a share nine times in ten, but another choice of orbitals often changes a share by 10 to 60% of itself, and typically moves a centre by 0.1 eV, or by 0.3 for an early metal's d and 0.7 for a metal's p."}, "notes": ["Our DFT code projects the states on free atoms' orbitals, made orthogonal by Löwdin's method, and our own script averages over energy, so counts and shares are approximate.", "A shell's centre is the mean energy of the middle 80% of its filled states, over all its element's atoms, and its marks are the means around their 10% and 90% points. Its count includes its share of the bonds, so a formally empty shell has one too.", "Energies are from the valence-band top, and states are counted down to −17 eV. A shell may have gaps between its marks, so its centre is a mean and needn't be a level. Weight in a distant band can pull a mark far out, and the centre too.", "The shares of the highest filled and the lowest empty state are means over any states that are degenerate with them. Those within 0.3 eV can differ, since a flatter band nearby can outweigh that state.", "The rest of the states lies in shells that aren't named, such as most elements' outer s, or in no orbital, as between the atoms.", "These states are calculated without spin–orbit coupling, which would split Pb 6p, and could mix or swap the make-up of the band edges.", "The remaining notes are on the crystal's structure and ground state.", "Without spin–orbit coupling, the gap in r²SCAN of a compound of Pb, Bi or Po can be far wider than the real one, as it is in PbTe and Bi₂Te₃.", "With spin–orbit coupling a gap in r²SCAN is usually too narrow, so it needn't be nearer the real one than the gap without."], "structure": {"cell": {"a": 6.153, "c": 7.552}, "sites": [["Pb", "4a", 0, 0, 0.25], ["S", "8h", 0.1194, 0.6194, 0]], "relaxed_in": "r²SCAN", "starting_structure": "a calculated one from the Materials Project"}, "values": {"filled_shells": {"Pb 6s": {"electrons_per_atom": 2.0, "centre_eV": -7.96, "lower_mark_eV": -10.2, "upper_mark_eV": -3.0}, "Pb 6p": {"electrons_per_atom": 1.5, "centre_eV": null, "lower_mark_eV": null, "upper_mark_eV": -1.6}, "S 3p": {"electrons_per_atom": 4.4, "centre_eV": -3.8, "lower_mark_eV": -7.9, "upper_mark_eV": -1.2}}, "shares_within_0.3_eV_of_the_valence_band_top_percent": {"S 3p": 74, "Pb 6s": 20, "Pb 6p": 5, "the rest": 2}, "shares_within_0.3_eV_of_the_conduction_band_bottom_percent": {"Pb 6p": 49, "S 3p": 25, "Pb 6s": 1, "the rest": 25}, "shares_of_the_highest_filled_state_percent": {"S 3p": 77, "Pb 6s": 22, "the rest": 1}, "shares_of_the_lowest_empty_state_percent": {"Pb 6p": 55, "S 3p": 18, "the rest": 28}}, "ground_state": {"method": "r²SCAN", "program": "our DFT code", "energy_above_hull_meV_per_atom": 45, "magnetic_order": "none"}, "notes_on_the_results": {"notes": ["Part of Pb 6p lies far down, among the s bands, which pull its lower mark down to −13.5 eV, and can pull its centre too, which comes out at −4.86 eV, so neither is given as a value."]}, "run_times": {"this_property": ["Our DFT code, r²SCAN single point with density of states (6 atoms, 7×7×7 k-mesh, 13×13×13 k-mesh for the density of states): 7 s on 16 vCPUs (AMD EPYC)."]}}